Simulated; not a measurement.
{"formula": "RbCuHfSe2S", "space_group": "Cmcm", "property": "phonon spectrum", "method": {"name": "harmonic phonons by finite displacements in r²SCAN", "program": "The DFT code for the forces and phonopy 4.13 for the interpolation, with our own scripts for the force constants and sums", "known_error": "In our tests of r²SCAN on insulators without moments, the highest optical frequency at Γ, without any longitudinal shift, was typically 1.3% from the measured one (91 crystals) and the entropy at 298 K 1.2% (62), with nine in ten within about 6 and 4%, but one soft polar mode was 30% too low."}, "notes": ["The force constants are from frozen waves at 6 distinct wavevectors, on a superlattice that is at least 7 Å across.", "The LO–TO splitting is from Born charges and ε∞ found by perturbation theory with r²SCAN.", "On a superlattice under 10 Å across the displacements may be off by 5% or more, since it has few of the long waves on which they rest.", "The sums over the modes are given whether or not the crystal survives to each temperature, and leave out anharmonicity and thermal expansion.", "An instability between the calculated wavevectors could be missed, as could a weak one to a uniform strain.", "The Debye temperature is that of a Debye spectrum with the same mean frequency, and can lie far from the usual one, which rests on the sound waves.", "The dispersion's lines are in the reciprocal axes of the conventional cell, and run from Γ up to the wave that doubles the primitive cell. A point with * is interpolated, which is least sure for the lowest branches, and can make a real mode imaginary. At ζ = 0 the longitudinal modes have their shift for that direction. On a superlattice under 10 Å across, a low mode with * can be off by half or more, as one was in our test of HfVGe.", "Wavevectors q are in the reciprocal axes of the conventional cell. After ≡ comes the shortest equivalent one.", "The values leave out spin–orbit coupling.", "The remaining notes are on the crystal's structure and ground state.", "r²SCAN puts Cu's and Ag's filled d levels too high, so such a compound's gap is typically 0.6 to 1.1 eV too narrow, and can close."], "values": {"has_imaginary_modes": false, "highest_frequency_cm-1": 318, "optical_frequencies_at_gamma_cm-1": [32, 48, 55, 56, 66, 66, 74, 74, 78, 80, 87, 90, 94, 96, 98, 98, 123, 138, 140, 164, 167, 174, 183, 197, 203, 208, 214, 241, 262, 262, 263, 264, 318], "frequencies_at_zone_boundary_cm-1": {"q = (1, 0, 0) ≡ (0, 1, 0)": [23, 25, 44, 44, 48, 52, 56, 57, 64, 65, 66, 74, 74, 94, 95, 97, 97, 100, 103, 127, 138, 140, 164, 168, 174, 185, 202, 203, 212, 216, 241, 262, 263, 264, 269, 316], "q = (0, 0, 1/2)": [34, 34, 35, 35, 57, 57, 67, 67, 70, 70, 78, 78, 88, 88, 94, 94, 95, 95, 109, 109, 139, 139, 169, 169, 183, 183, 208, 208, 212, 212, 262, 262, 263, 263, 309, 309], "q = (1/2, 1/2, 0)": [34, 56, 57, 63, 64, 67, 73, 76, 84, 87, 89, 90, 93, 94, 103, 112, 116, 121, 150, 155, 155, 155, 165, 167, 177, 179, 193, 202, 209, 213, 219, 252, 257, 288, 290, 305], "q = (1, 0, 1/2) ≡ (0, 1, 1/2)": [38, 38, 39, 39, 56, 56, 64, 64, 68, 68, 82, 82, 85, 85, 94, 94, 96, 96, 108, 108, 139, 139, 168, 168, 182, 182, 207, 207, 217, 217, 263, 263, 263, 263, 299, 299], "q = (1/2, 1/2, 1/2)": [59, 59, 64, 64, 70, 70, 79, 79, 85, 85, 91, 91, 92, 92, 98, 98, 116, 116, 152, 152, 155, 155, 170, 170, 172, 172, 197, 197, 212, 212, 252, 252, 276, 276, 289, 289]}, "dispersion_cm-1": {"(ζ, 0, 0)": {"ζ = 0": [0, 0, 0, 32, 48, 55, 59, 66, 66, 74, 74, 78, 80, 87, 90, 94, 98, 98, 123, 138, 140, 164, 167, 174, 183, 187, 197, 203, 208, 214, 241, 262, 262, 264, 268, 318], "ζ = 1/2*": [34, 57, 58, 60, 65, 68, 72, 77, 84, 84, 89, 92, 93, 95, 102, 112, 118, 119, 150, 154, 155, 155, 165, 167, 177, 179, 193, 202, 209, 213, 219, 252, 257, 288, 290, 305], "ζ = 1": [23, 25, 44, 44, 48, 52, 56, 57, 64, 65, 66, 74, 74, 94, 95, 97, 97, 100, 103, 127, 138, 140, 164, 168, 174, 185, 202, 203, 212, 216, 241, 262, 263, 264, 269, 316]}, "(0, ζ, 0)": {"ζ = 0": [0, 0, 0, 32, 48, 55, 56, 66, 66, 74, 74, 78, 80, 87, 94, 96, 96, 98, 108, 123, 138, 140, 164, 167, 174, 187, 197, 203, 214, 217, 241, 262, 262, 263, 270, 318], "ζ = 1/2*": [17, 19, 29, 37, 48, 52, 57, 58, 65, 70, 74, 75, 77, 88, 94, 96, 99, 100, 105, 125, 138, 140, 164, 168, 174, 186, 199, 203, 213, 217, 241, 262, 262, 263, 270, 317], "ζ = 1": [23, 25, 44, 44, 48, 52, 56, 57, 64, 65, 66, 74, 74, 94, 95, 97, 97, 100, 103, 127, 138, 140, 164, 168, 174, 185, 202, 203, 212, 216, 241, 262, 263, 264, 269, 316]}, "(0, 0, ζ)": {"ζ = 0": [0, 0, 0, 48, 55, 56, 60, 66, 73, 74, 74, 78, 80, 90, 94, 96, 98, 98, 107, 123, 138, 140, 164, 174, 182, 183, 203, 208, 213, 214, 262, 262, 263, 264, 295, 318], "ζ = 1/4*": [17, 18, 39, 44, 52, 56, 57, 67, 72, 73, 78, 79, 84, 86, 95, 95, 96, 99, 107, 117, 138, 140, 165, 172, 183, 183, 204, 208, 212, 213, 262, 262, 263, 263, 299, 316], "ζ = 1/2": [34, 34, 35, 35, 57, 57, 67, 67, 70, 70, 78, 78, 88, 88, 94, 94, 95, 95, 109, 109, 139, 139, 169, 169, 183, 183, 208, 208, 212, 212, 262, 262, 263, 263, 309, 309]}}, "density_of_states": {"bin_width_cm-1": 20, "percent_of_modes": [0, 2, 8, 17, 18, 6, 2, 8, 10, 4, 9, 1, 4, 6, 4, 2]}, "mean_frequency_cm-1": 142, "mean_frequency_by_element_cm-1": {"Rb": 76, "Cu": 124, "Hf": 99, "Se": 150, "S": 251}, "debye_temperature_of_the_mean_frequency_K": 272, "widest_gap_cm-1": 0, "zero_point_energy_meV_per_atom": 26.3, "vibrational_free_energy_meV_per_atom": {"50 K": 25, "100 K": 20, "200 K": -4, "298 K": -39, "600 K": -191, "1000 K": -451}, "vibrational_entropy_J_per_K_mol_atoms": {"50 K": 5.9, "100 K": 15.5, "200 K": 29.6, "298 K": 38.9, "600 K": 55.9, "1000 K": 68.5}, "isochoric_heat_capacity_J_per_K_mol_atoms": {"50 K": 10.1, "100 K": 17.6, "200 K": 22.5, "298 K": 23.8, "600 K": 24.6, "1000 K": 24.8}, "isochoric_specific_heat_at_298_K_J_per_g_K": 0.276, "mean_on_site_force_constant_N_per_m": {"Rb": 31, "Cu": 73, "Hf": 131, "Se": 116, "S": 126}, "rms_displacement_along_one_axis_at_298_K_Å": {"Rb": 0.134, "Cu": 0.121, "Hf": 0.098, "Se": 0.092, "S": 0.093}, "rms_displacement_along_one_axis_at_0_K_Å": {"Rb": 0.053, "Cu": 0.052, "Hf": 0.036, "Se": 0.042, "S": 0.05}, "rms_displacement_by_axis_at_298_K_Å": {"Rb": {"a": 0.134, "b": 0.132, "c": 0.136}, "Cu": {"a": 0.13, "b": 0.125, "c": 0.107}, "Hf": {"a": 0.082, "b": 0.103, "c": 0.108}, "Se": {"a": 0.089, "b": 0.094, "c": 0.094}, "S": {"a": 0.093, "b": 0.106, "c": 0.078}}}, "structure": {"cell": {"a": 3.844, "b": 15.109, "c": 9.923}, "sites": [["Rb", "4c", 0, 0.2626, 0.25], ["Cu", "4c", 0, 0.5333, 0.25], ["Hf", "4a", 0, 0, 0], ["Se", "8f", 0, 0.3791, 0.5478], ["S", "4c", 0, 0.9472, 0.25]], "relaxed_in": "r²SCAN", "starting_structure": "a calculated one from the Open Quantum Materials Database"}, "ground_state": {"method": "r²SCAN", "program": "dft", "energy_above_hull_meV_per_atom": 0, "magnetic_order": "none"}, "notes_on_the_results": {"notes": ["The optical frequencies at Γ are without the shift of the longitudinal modes, which takes none above the highest.", "The zone's boundary is listed only where a wave doubles the cell. The softest mode there has 90% of its kinetic energy on Hf, and moves the atoms mostly along c. Hf moves furthest.", "The spectrum has no gap wider than 6 cm⁻¹."]}, "run_times": {"this_property": ["r²SCAN single point, 55 runs: from 17 s (12 atoms, 256 k-points) to 3.6 min (24 atoms, 128 k-points) on 16 vCPUs, summing to 85 min.", "r²SCAN DFPT permittivity and Born charges with their ground state (12 atoms, 144 k-points, 972-point k-mesh for the density and further k-points of its own for the field's response): 9.2 min on 16 vCPUs (Intel Xeon).", "phonopy, phonon spectrum and thermal properties from given force constants (12 atoms): 7 s on 4 vCPUs (Intel Xeon).", "phonopy, phonon density of states from given force constants (12 atoms): 3 s on 4 vCPUs (Intel Xeon).", "phonopy, phonon dispersion from given force constants (12 atoms): 1 s on 4 vCPUs (Intel Xeon).", "Together these used 25 vCPU-hours."]}}